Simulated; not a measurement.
{"series": "Responses to fields and strains: AlN with 8 B on cation sites and 8 X on cation sites, in a cell of 48 formula units, stress-free", "what_changes": "the element X", "about": "These values are gathered from the members' own records, and the series may have further members that aren't given here. A pair of members is compared in the methods that have both. The methods disagree on it if two put it in opposite orders, each by more than any stated margin, and it's otherwise too close to tell if one is within that margin. Signs are counted likewise. A percentage is null where the mean size is within the margin. Agreement between methods doesn't show that they're right.", "quantities": [{"quantity": "the wurtzite phase's static permittivity along c", "methods_and_checks": ["DFT, for one domain at 0 K, from structures that the learned potential PET-MAD proposed. Each functional has its own relaxations. Against measurements, the static permittivity of stress-free cells in r²SCAN+rVV10 had errors of −35 to +15% (9 values) in AlN and its alloys."], "members": [{"member": "Y", "r²SCAN+rVV10": 13.03, "r²SCAN": 13.17, "PBEsol": 14.15, "LDA": 13.79, "HSE06": 12.86}, {"member": "La", "note": "No value in r²SCAN+rVV10. It stayed polar, but distorted past our own limit of 0.40 Å rms."}, {"member": "Lu", "r²SCAN+rVV10": 13.23, "r²SCAN": 13.24, "PBEsol": 14.62, "LDA": 12.55, "HSE06": 13.43}, {"member": "Gd", "r²SCAN+rVV10": 13.4, "r²SCAN": 13.62, "PBEsol": 14.36, "LDA": 14.02, "HSE06": 13.14}], "agreement": {"margin": 0.05, "all methods": {"on_each_member's_sign": {"agree": 3, "disagree": 0}, "on_each_pair's_order": {"agree": 1, "disagree": 2}}, "r²SCAN against r²SCAN+rVV10": {"on_each_member's_sign": {"agree": 3, "disagree": 0}, "on_each_pair's_order": {"agree": 3, "disagree": 0}, "mean_difference": 0.123, "mean_absolute_difference_as_percent_of_the_mean_size": 0.9, "mean_absolute_difference_in_changes_between_members_as_percent_of_their_mean_size": 56.8}, "PBEsol against r²SCAN+rVV10": {"on_each_member's_sign": {"agree": 3, "disagree": 0}, "on_each_pair's_order": {"agree": 2, "disagree": 1}, "mean_difference": 1.16, "mean_absolute_difference_as_percent_of_the_mean_size": 8.7, "mean_absolute_difference_in_changes_between_members_as_percent_of_their_mean_size": 116.2}, "LDA against r²SCAN+rVV10": {"on_each_member's_sign": {"agree": 3, "disagree": 0}, "on_each_pair's_order": {"agree": 2, "disagree": 1}, "mean_difference": 0.233, "mean_absolute_difference_as_percent_of_the_mean_size": 5.2, "mean_absolute_difference_in_changes_between_members_as_percent_of_their_mean_size": 389.2}, "HSE06 against r²SCAN+rVV10": {"on_each_member's_sign": {"agree": 3, "disagree": 0}, "on_each_pair's_order": {"agree": 2, "disagree": 1}, "mean_difference": -0.0767, "mean_absolute_difference_as_percent_of_the_mean_size": 1.6, "mean_absolute_difference_in_changes_between_members_as_percent_of_their_mean_size": 124.3}}}, {"quantity": "the wurtzite phase's e33, in C/m²", "methods_and_checks": ["DFT, for one domain at 0 K, from structures that the learned potential PET-MAD proposed. Each functional has its own relaxations. Against measurements, the constants e of stress-free cells in r²SCAN+rVV10 had errors of −13 to +24% (14 values) in AlN and its alloys."], "members": [{"member": "Y", "r²SCAN+rVV10": 1.82, "r²SCAN": 1.75, "PBEsol": 1.98, "LDA": 2.03, "HSE06": 1.86}, {"member": "La", "note": "No value in r²SCAN+rVV10. It stayed polar, but distorted past our own limit of 0.40 Å rms."}, {"member": "Lu", "r²SCAN+rVV10": 1.63, "r²SCAN": 1.63, "PBEsol": 1.44, "LDA": 2.21, "HSE06": 1.75}, {"member": "Gd", "r²SCAN+rVV10": 1.61, "r²SCAN": 1.49, "PBEsol": 1.82, "LDA": 1.89, "HSE06": 1.66}], "agreement": {"margin": 0.015, "all methods": {"on_each_member's_sign": {"agree": 3, "disagree": 0}, "on_each_pair's_order": {"agree": 1, "disagree": 2}}, "r²SCAN against r²SCAN+rVV10": {"on_each_member's_sign": {"agree": 3, "disagree": 0}, "on_each_pair's_order": {"agree": 3, "disagree": 0}, "mean_difference": -0.0633, "mean_absolute_difference_as_percent_of_the_mean_size": 3.8, "mean_absolute_difference_in_changes_between_members_as_percent_of_their_mean_size": 57.1}, "PBEsol against r²SCAN+rVV10": {"on_each_member's_sign": {"agree": 3, "disagree": 0}, "on_each_pair's_order": {"agree": 2, "disagree": 1}, "mean_difference": 0.06, "mean_absolute_difference_as_percent_of_the_mean_size": 11.1, "mean_absolute_difference_in_changes_between_members_as_percent_of_their_mean_size": 190.5}, "LDA against r²SCAN+rVV10": {"on_each_member's_sign": {"agree": 3, "disagree": 0}, "on_each_pair's_order": {"agree": 2, "disagree": 1}, "mean_difference": 0.357, "mean_absolute_difference_as_percent_of_the_mean_size": 21.1, "mean_absolute_difference_in_changes_between_members_as_percent_of_their_mean_size": 176.2}, "HSE06 against r²SCAN+rVV10": {"on_each_member's_sign": {"agree": 3, "disagree": 0}, "on_each_pair's_order": {"agree": 3, "disagree": 0}, "mean_difference": 0.07, "mean_absolute_difference_as_percent_of_the_mean_size": 4.2, "mean_absolute_difference_in_changes_between_members_as_percent_of_their_mean_size": 38.1}}}, {"quantity": "the wurtzite phase's d33 with its plane clamped, in pm/V", "methods_and_checks": ["DFT, for one domain at 0 K, from structures that the learned potential PET-MAD proposed. Each functional has its own relaxations. Against measurements, the constants d of stress-free cells in r²SCAN+rVV10 had errors of −22 to +28% (9 values) in AlN and its alloys."], "members": [{"member": "Y", "r²SCAN+rVV10": 6.33, "r²SCAN": 6.2, "PBEsol": 7.38, "LDA": 7.17, "HSE06": 6.55}, {"member": "La", "note": "No value in r²SCAN+rVV10. It stayed polar, but distorted past our own limit of 0.40 Å rms."}, {"member": "Lu", "r²SCAN+rVV10": 5.98, "r²SCAN": 5.97, "PBEsol": 6.05, "LDA": 7.7, "HSE06": 6.42}, {"member": "Gd", "r²SCAN+rVV10": 5.65, "r²SCAN": 5.43, "PBEsol": 6.69, "LDA": 6.54, "HSE06": 5.9}], "agreement": {"margin": 0.05, "all methods": {"on_each_member's_sign": {"agree": 3, "disagree": 0}, "on_each_pair's_order": {"agree": 1, "disagree": 2}}, "r²SCAN against r²SCAN+rVV10": {"on_each_member's_sign": {"agree": 3, "disagree": 0}, "on_each_pair's_order": {"agree": 3, "disagree": 0}, "mean_difference": -0.12, "mean_absolute_difference_as_percent_of_the_mean_size": 2.0, "mean_absolute_difference_in_changes_between_members_as_percent_of_their_mean_size": 30.9}, "PBEsol against r²SCAN+rVV10": {"on_each_member's_sign": {"agree": 3, "disagree": 0}, "on_each_pair's_order": {"agree": 2, "disagree": 1}, "mean_difference": 0.72, "mean_absolute_difference_as_percent_of_the_mean_size": 12.0, "mean_absolute_difference_in_changes_between_members_as_percent_of_their_mean_size": 144.1}, "LDA against r²SCAN+rVV10": {"on_each_member's_sign": {"agree": 3, "disagree": 0}, "on_each_pair's_order": {"agree": 2, "disagree": 1}, "mean_difference": 1.15, "mean_absolute_difference_as_percent_of_the_mean_size": 19.2, "mean_absolute_difference_in_changes_between_members_as_percent_of_their_mean_size": 129.4}, "HSE06 against r²SCAN+rVV10": {"on_each_member's_sign": {"agree": 3, "disagree": 0}, "on_each_pair's_order": {"agree": 3, "disagree": 0}, "mean_difference": 0.303, "mean_absolute_difference_as_percent_of_the_mean_size": 5.1, "mean_absolute_difference_in_changes_between_members_as_percent_of_their_mean_size": 32.4}}}, {"quantity": "the wurtzite phase's thickness coupling kt², in %", "methods_and_checks": ["DFT, for one domain at 0 K, from structures that the learned potential PET-MAD proposed. Each functional has its own relaxations. Against measurements, the coupling of stress-free cells in r²SCAN+rVV10 had errors of −4 to +94% (7 values) in AlN and its alloys."], "members": [{"member": "Y", "r²SCAN+rVV10": 9.1, "r²SCAN": 8.5, "PBEsol": 10.4, "LDA": 10.7, "HSE06": 9.7}, {"member": "La", "note": "No value in r²SCAN+rVV10. It stayed polar, but distorted past our own limit of 0.40 Å rms."}, {"member": "Lu", "r²SCAN+rVV10": 7.7, "r²SCAN": 7.7, "PBEsol": 6.3, "LDA": 13.3, "HSE06": 8.6}, {"member": "Gd", "r²SCAN+rVV10": 7.1, "r²SCAN": 6.3, "PBEsol": 8.8, "LDA": 9.1, "HSE06": 7.8}], "agreement": {"margin": 0.15, "all methods": {"on_each_member's_sign": {"agree": 3, "disagree": 0}, "on_each_pair's_order": {"agree": 1, "disagree": 2}}, "r²SCAN against r²SCAN+rVV10": {"on_each_member's_sign": {"agree": 3, "disagree": 0}, "on_each_pair's_order": {"agree": 3, "disagree": 0}, "mean_difference": -0.467, "mean_absolute_difference_as_percent_of_the_mean_size": 5.9, "mean_absolute_difference_in_changes_between_members_as_percent_of_their_mean_size": 40.0}, "PBEsol against r²SCAN+rVV10": {"on_each_member's_sign": {"agree": 3, "disagree": 0}, "on_each_pair's_order": {"agree": 2, "disagree": 1}, "mean_difference": 0.533, "mean_absolute_difference_as_percent_of_the_mean_size": 18.4, "mean_absolute_difference_in_changes_between_members_as_percent_of_their_mean_size": 155.0}, "LDA against r²SCAN+rVV10": {"on_each_member's_sign": {"agree": 3, "disagree": 0}, "on_each_pair's_order": {"agree": 2, "disagree": 1}, "mean_difference": 3.07, "mean_absolute_difference_as_percent_of_the_mean_size": 38.5, "mean_absolute_difference_in_changes_between_members_as_percent_of_their_mean_size": 200.0}, "HSE06 against r²SCAN+rVV10": {"on_each_member's_sign": {"agree": 3, "disagree": 0}, "on_each_pair's_order": {"agree": 3, "disagree": 0}, "mean_difference": 0.733, "mean_absolute_difference_as_percent_of_the_mean_size": 9.2, "mean_absolute_difference_in_changes_between_members_as_percent_of_their_mean_size": 15.0}}}, {"quantity": "the wurtzite phase's C33, in GPa", "methods_and_checks": ["DFT, for one domain at 0 K, from structures that the learned potential PET-MAD proposed. Each functional has its own relaxations. Against measurements, the stiffness of stress-free cells in r²SCAN+rVV10 had errors of −16 to +14% (19 values) in AlN and its alloys."], "members": [{"member": "Y", "r²SCAN+rVV10": 287.0, "r²SCAN": 282.0, "PBEsol": 268.0, "LDA": 284.0, "HSE06": 283.0}, {"member": "La", "note": "No value in r²SCAN+rVV10. It stayed polar, but distorted past our own limit of 0.40 Å rms."}, {"member": "Lu", "r²SCAN+rVV10": 272.0, "r²SCAN": 273.0, "PBEsol": 237.0, "LDA": 287.0, "HSE06": 272.0}, {"member": "Gd", "r²SCAN+rVV10": 285.0, "r²SCAN": 275.0, "PBEsol": 273.0, "LDA": 289.0, "HSE06": 281.0}], "agreement": {"margin": 1.5, "all methods": {"on_each_member's_sign": {"agree": 3, "disagree": 0}, "on_each_pair's_order": {"agree": 1, "disagree": 2}}, "r²SCAN against r²SCAN+rVV10": {"on_each_member's_sign": {"agree": 3, "disagree": 0}, "on_each_pair's_order": {"agree": 3, "disagree": 0}, "mean_difference": -4.67, "mean_absolute_difference_as_percent_of_the_mean_size": 1.9, "mean_absolute_difference_in_changes_between_members_as_percent_of_their_mean_size": 73.3}, "PBEsol against r²SCAN+rVV10": {"on_each_member's_sign": {"agree": 3, "disagree": 0}, "on_each_pair's_order": {"agree": 2, "disagree": 1}, "mean_difference": -22.0, "mean_absolute_difference_as_percent_of_the_mean_size": 7.8, "mean_absolute_difference_in_changes_between_members_as_percent_of_their_mean_size": 153.3}, "LDA against r²SCAN+rVV10": {"on_each_member's_sign": {"agree": 3, "disagree": 0}, "on_each_pair's_order": {"agree": 1, "disagree": 2}, "mean_difference": 5.33, "mean_absolute_difference_as_percent_of_the_mean_size": 2.6, "mean_absolute_difference_in_changes_between_members_as_percent_of_their_mean_size": 120.0}, "HSE06 against r²SCAN+rVV10": {"on_each_member's_sign": {"agree": 3, "disagree": 0}, "on_each_pair's_order": {"agree": 3, "disagree": 0}, "mean_difference": -2.67, "mean_absolute_difference_as_percent_of_the_mean_size": 0.9, "mean_absolute_difference_in_changes_between_members_as_percent_of_their_mean_size": 26.7}}}]}